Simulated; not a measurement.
{"formula": "LaMo2O6", "space_group": "P2_1", "property": "effective masses", "method": {"name": "r²SCAN+U without spin–orbit coupling or phonons, as the bare bands' conductivity masses, averaged over each edge's carriers at 300 K", "program": "The DFT code and BoltzTraP2 26.3.1"}, "notes": ["A carrier's mass is the harmonic mean over directions.", "The distance to the next band is the least at one k-point, among the states within 0.1 eV of the edge.", "The moments are held in their order, which a real crystal may have lost at 300 K. Another order, even of nearly the same energy, can halve or double a heavy mass.", "Values are capped at 50 mₑ. A heavier mass is only rough, and the interpolation's noise can make it far too light.", "These masses can depend strongly on the U, and with the same U two codes differed by a quarter in one of our tests. Real carriers in such a crystal may hop as small polarons, which are left out.", "The remaining notes are on the crystal's structure and ground state.", "The gap in r²SCAN+U may be too narrow, but a U on Mo or W can also open a gap in a crystal that is really a metal.", "r²SCAN+U can choose the wrong magnetic order, or give one to a crystal that really has none.", "With a U, an order of the d orbitals can distort a crystal far more than it really does."], "caution": "Some of these results are doubtful; see the notes after them.", "structure": {"cell": {"a": 5.104, "b": 9.435, "c": 5.221, "beta": 91.21}, "sites": [["La", "2a", 0.0082, 0, 0.2521], ["Mo", "2a", 0.4919, 0.3441, 0.2457], ["Mo", "2a", 0.4941, 0.6677, 0.254], ["O", "2a", 0.2774, 0.32, 0.9374], ["O", "2a", 0.283, 0.0019, 0.8629], ["O", "2a", 0.2833, 0.5149, 0.3884], ["O", "2a", 0.2835, 0.1922, 0.4489], ["O", "2a", 0.295, 0.8241, 0.419], ["O", "2a", 0.3056, 0.6807, 0.9415]], "relaxed_in": "r²SCAN+U (U = 2.7 eV on Mo)", "starting_structure": "a calculated one from the Alexandria database"}, "values": {"electron_mass_mₑ": 43, "electron_masses_by_direction_mₑ": {"along b": 29, "at 5° from [101]": 32, "at 6° from [10−1]": "over 50"}, "electron_density_of_states_mass_mₑ": 23, "effective_density_of_conduction_states_at_300_K_per_cm3": 2.8e+21, "distance_to_the_next_conduction_band_of_its_spin_eV": 0.0, "hole_mass_mₑ": 6.3, "hole_masses_by_direction_mₑ": {"along b": 3.9, "along [101]": 4.8, "at 2° from [10−1]": "over 50"}, "hole_density_of_states_mass_mₑ": 5.9, "effective_density_of_valence_states_at_300_K_per_cm3": 3.6e+20, "distance_to_the_next_valence_band_of_its_spin_eV": 0.03}, "ground_state": {"method": "r²SCAN+U", "program": "dft", "energy_above_hull_meV_per_atom": 71, "magnetic_order": "antiferromagnetic"}, "notes_on_the_results": {"notes": ["Electrons: 29.0 mₑ along b, 32.0 at 5° from [101] and 230 at 6° from [10−1], with a harmonic mean of 42.7. Their density-of-states mass, with all bands and valleys, is 23.3 mₑ. At the edge's own wavevector, the next band of its spin lies 0.07 eV higher. Among the states within 0.1 eV of the edge, that vertical distance falls to zero.", "Holes: 3.85 mₑ along b, 4.84 along [101] and 73 at 2° from [10−1], with a harmonic mean of 6.25. Their density-of-states mass, with all bands and valleys, is 5.86 mₑ. At the edge's own wavevector, the next band of its spin lies 0.18 eV lower. Among the states within 0.1 eV of the edge, that vertical distance falls to about 0.03 eV.", "The magnetic cell is twice as large as the crystal's primitive cell. That folds the bands, so the next band can be the same one, brought from another wavevector.", "The remaining notes are on the crystal's structure and ground state.", "The crystal's relaxation began in space group P-31m with 9 atoms in the primitive cell, and didn't keep that symmetry.", "Against the structure on which the magnetic orders were first compared, the lowest one's relaxation shifts atoms by up to 0.11 Å.", "A U works against bonds between atoms of Mo or W, and favours moments in their place: in our tests with r²SCAN, it removed the pairs of MoO₂'s measured structure, and took the real La₂Mo₂O₇ from 9 to 67 meV per atom above the hull. Here such atoms have moments and lie near enough to bond, so those moments, the structure and any gap may be false, and the crystal may seem more stable than it is."], "on_the_method": {"known_error": "We have no test on magnets or on bands as narrow as its electrons' and holes', whose masses depend strongly on the functional and the U, and whose real carriers often hop as small polarons."}}, "run_times": {"this_property": ["r²SCAN+U single point with band energies, 6 runs (36 atoms, 72 k-points, spin-polarised): from 51 s (bands at 1 k-point) to 6.8 min (bands at 320 k-points) on 16 vCPUs (AMD EPYC), summing to 22 min.", "BoltzTraP2, band interpolation and Boltzmann transport (36 atoms, 24 bands, 292 irreducible k-points): 8 s on 4 vCPUs (AMD EPYC).", "Together these used 5.9 vCPU-hours."]}}